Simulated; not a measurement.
{"material": "amorphous Al₆₇B₃₃ oxynitride with 24% N", "nominal_atomic_percent": {"Al": 28.64, "B": 14.11, "N": 13.74, "O": 43.51}, "how_its_cells_were_made": "The learned potential PET-MAD-S 1.6 cooled 6 melts of about 101 atoms (starting temperature 3200 to 4000 K) at 88 to 110 K/ps, with its pressure corrected to DFT's, to 45% of their starting temperature, and then to 300 K in a few ps. VASP, in r²SCAN+rVV10 without spin, then relaxed each glass's atoms and volume at 0 K. Springs kept the hot anions from pairing. So fast a quench leaves more disorder than a real glass has, and the composition may really crystallise or unmix.", "cell": "Number 6 of 6. One cell's values scatter about the glass's.", "atoms_in_the_cell": {"Al": 28, "B": 14, "N": 14, "O": 42}, "structure": {"method": "A learned potential's quench, last relaxed in r²SCAN+rVV10 by our DFT code.", "cubic_cell_side_angstrom": 10.163, "positions_angstrom": {"Al": [[3.54, 8.54, 7.36], [3.06, 0.7, 1.14], [0.34, 4.37, 7.6], [8.0, 1.0, 8.36], [6.65, 0.83, 5.94], [4.13, 7.9, 1.47], [9.01, 3.24, 0.07], [8.06, 6.08, 9.3], [0.84, 8.79, 1.91], [1.07, 1.49, 8.71], [1.4, 5.51, 2.67], [4.92, 8.98, 4.26], [8.01, 9.21, 3.77], [7.8, 9.19, 0.81], [4.39, 4.04, 5.67], [3.82, 1.23, 7.58], [0.22, 7.28, 4.3], [5.29, 9.8, 9.76], [8.24, 8.36, 6.63], [6.5, 1.74, 0.7], [7.46, 3.98, 7.03], [9.81, 4.05, 4.88], [4.58, 1.54, 4.39], [9.84, 8.83, 9.29], [3.56, 5.69, 9.0], [5.24, 6.89, 6.42], [8.44, 1.85, 2.88], [6.55, 6.89, 2.56]], "B": [[4.1, 6.33, 3.76], [0.39, 0.31, 4.18], [0.6, 3.31, 1.94], [4.52, 3.58, 8.56], [1.69, 2.06, 3.52], [6.99, 4.58, 1.16], [1.17, 4.21, 9.85], [6.17, 5.3, 4.76], [7.12, 3.1, 4.59], [0.79, 6.31, 9.11], [7.64, 6.91, 5.08], [1.47, 2.09, 6.01], [2.26, 7.84, 0.2], [0.91, 8.22, 6.84]], "N": [[1.23, 1.35, 4.72], [0.31, 3.24, 9.13], [1.04, 7.58, 9.7], [7.02, 7.04, 6.38], [2.57, 8.93, 1.15], [8.41, 3.2, 4.09], [1.14, 4.35, 1.14], [6.35, 4.03, 5.45], [8.73, 7.91, 4.85], [4.74, 5.73, 4.96], [1.75, 5.21, 8.87], [2.09, 1.58, 7.16], [7.15, 6.04, 4.05], [4.81, 7.47, 3.12]], "O": [[7.48, 2.15, 7.01], [0.3, 5.49, 4.14], [3.64, 2.96, 4.56], [8.23, 7.85, 9.65], [4.43, 4.35, 9.67], [4.88, 2.28, 8.52], [0.7, 7.15, 2.5], [6.98, 0.05, 9.62], [2.2, 1.55, 2.41], [9.66, 9.39, 0.91], [4.17, 6.93, 7.86], [8.27, 4.81, 0.53], [6.29, 5.72, 1.32], [0.97, 3.42, 6.06], [4.08, 4.24, 7.37], [9.14, 0.48, 3.94], [9.72, 5.89, 8.62], [9.72, 0.46, 8.71], [7.6, 8.28, 2.33], [3.29, 6.86, 0.24], [4.29, 9.78, 8.33], [6.42, 1.9, 4.33], [4.19, 0.15, 3.46], [1.01, 3.32, 3.3], [1.89, 8.88, 7.5], [9.66, 2.52, 1.62], [4.86, 1.02, 6.11], [2.25, 1.14, 9.87], [6.56, 9.59, 4.65], [9.81, 8.33, 7.45], [4.38, 8.37, 5.82], [0.84, 9.32, 3.63], [1.17, 7.47, 5.76], [5.53, 8.43, 0.61], [7.57, 9.92, 7.05], [9.07, 4.5, 6.5], [4.83, 0.94, 0.73], [6.66, 3.31, 1.55], [7.07, 5.0, 8.36], [3.02, 5.8, 3.2], [7.5, 0.74, 1.86], [7.74, 2.29, 9.61]]}}, "density": {"method": "The volume that VASP's r²SCAN+rVV10 gave after the learned potential's quench.", "known_error": "It was 4% from the measured density (root mean square) in 45 oxide glasses and dense films.", "g_per_cm3": 2.81}, "thermal_conductivity": {"method": "Calculated by the harmonic theory of Allen and Feldman, in r²SCAN+rVV10 without spin, by our plane-wave PAW DFT code. That relaxed the cell's atoms again at its volume, to 0.003 eV/Å, and found its force constants by perturbation theory, at 500 eV and Γ. They were interpolated to 4×4×4 wavevectors, with the long-ranged forces of the Born charges. A mode's diffusivity sums its couplings to the others by the heat flux, and we gave that sum's delta function a Gaussian's standard deviation of 1.8 meV, which is four spacings of the lower half of the modes. The modes have Bose–Einstein statistics, and the structure is frozen at every temperature. Anharmonicity, the long free paths of sound waves, any electrons' heat and a film's interfaces are left out.", "known_error": "It usually reads low, and it failed its check on films. For about 55 bulk oxide glasses at room temperature, it gave a median 0.8 of the measured value, and 0.65 to 1.1 for eight in ten. About a quarter of those were measured as diffusivities, which we multiplied by our own heat capacities. For 19 oxide and nitride films the median was 0.8 too, but that range was 0.5 to 1.6, and it predicted the changes between one laboratory's films no better than assuming none. In–Zn and In–Ga–Zn oxides read 0.45 to 0.75, and no oxide of Hf or Zr could be checked. Other temperatures are nearly unchecked, and the cold values can be much lower still, as Si₃N₄'s was at 100 K.", "at_300_k_w_per_m_k": 1.18, "along_x_y_and_z_at_300_k_w_per_m_k": [1.05, 1.31, 1.19], "by_temperature_w_per_m_k": {"100 K": 0.479, "150 K": 0.734, "200 K": 0.928, "250 K": 1.07, "300 K": 1.18, "400 K": 1.32, "500 K": 1.41, "600 K": 1.46}}, "dielectric_response": {"method": "Perturbation theory in r²SCAN+rVV10 by our DFT code, on a shifted 2×2×2 mesh, with the ions' part from the harmonic modes at Γ. One soft mode can dominate that part in a cell.", "known_error": "These weren't themselves checked against measurements. In 356 oxide cells both constants were a median 2% above those of a method in VASP, whose static constant erred by about 25% against measured oxides. That one was 1.6 to 1.8 times too high for five of nine films with much La or Zr, and only 0.4 to 0.6 of the four highest measured constants, those of Nb₂O₅, SrTa₂O₆, LaLuO₃ and a bismuth borate.", "electronic_dielectric_constant": 2.96, "static_dielectric_constant": 7.74, "mean_born_charges_e": {"Al": 2.76, "B": 2.01, "N": -2.06, "O": -1.83}}, "run_times": ["r²SCAN+rVV10 relaxation, perturbation theory with a field and Allen–Feldman sums in our DFT code (98 atoms): 296 s on 16 vCPUs (AMD EPYC)."]}